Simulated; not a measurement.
{"formula": "Gd2HfS5", "space_group": "Pnma", "property": "band gap", "method": {"name": "HSE06, without phonons or spin–orbit coupling, but for the values that name the coupling", "program": "dft", "known_error": "In our tests on 150 semiconductors to which it gave 1 to 4 eV, HSE06 missed the measured gap by 0.3 eV on average, and was up to about 1 eV too narrow in ionic ones."}, "notes": ["That is with the moments along c, and is only an estimate, since a magnet's band edges may be other states in the two methods.", "The remaining notes are on the crystal's structure and ground state.", "r²SCAN can choose the wrong magnetic order, or give one to a crystal that really has none."], "structure": {"cell": {"a": 11.547, "b": 7.815, "c": 7.293}, "sites": [["Gd", "8d", 0.1778, 0.002, 0.0261], ["Hf", "4c", 0.4939, 0.25, 0.0744], ["S", "4c", 0.2067, 0.25, 0.3147], ["S", "4c", 0.318, 0.25, 0.837], ["S", "4c", 0.4959, 0.25, 0.4457], ["S", "8d", 0.0904, 0.0356, 0.662]], "relaxed_in": "r²SCAN", "starting_structure": "a calculated one from the Materials Project"}, "values": {"band_gap_eV": 1.96, "gap_type": "direct", "valence_top_at": "Γ", "conduction_bottom_at": "Γ", "least_direct_gap_eV": 1.96, "band_gap_with_spin_orbit_eV": 1.94}, "ground_state": {"method": "r²SCAN", "program": "dft", "energy_above_hull_meV_per_atom": 0, "band_gap_eV": 1.47, "band_gap_with_spin_orbit_eV": 1.44, "magnetic_order": "antiferromagnetic"}, "notes_on_the_results": {"notes": ["The gap with spin–orbit coupling is HSE06's, less the 0.02 eV that the coupling takes from the gap in r²SCAN on this structure."]}, "run_times": {"this_property": ["HSE06 single point with band energies (32 atoms, 18 k-points, bands at 3 k-points, spin-polarised): 1.7 min on 32 vCPUs (AMD EPYC).", "PBEsol+U single point (32 atoms, 4 k-points, spin-polarised): 14 s on 4 vCPUs (AMD EPYC 9R45).", "HSE06 single point (32 atoms, 18 k-points, spin-polarised): 4.5 min on 32 vCPUs (AMD EPYC).", "Together these used 3.3 vCPU-hours."]}}